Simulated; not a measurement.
{"formula": "Sm2O3", "space_group": "C2/m", "property": "the gap in a hybrid made for molecules, with unscreened exchange at long range", "method": {"name": "a long-range corrected hybrid, starting from the crystal as relaxed in r²SCAN", "program": "dft", "settings": {"hybrid": "LC-wPBE"}, "run_in": "LC-ωPBE", "as_run": ["The DFT code calculated the crystal as relaxed in r²SCAN, with no atom moved, in LC-ωPBE, which has no exact exchange at short range and 100% at long range, on PBE."], "in_general": "CAM-B3LYP (Yanai et al., 2004) and LC-ωPBE (Vydrov and Scuseria, 2006) lack a crystal's screening. Spin–orbit coupling and zero-point motion are left out. Allowing for those, in our tests CAM-B3LYP's gaps were 1 to 3 eV too wide in semiconductors and main-group oxides, and LC-ωPBE's 4 to 5, reaching 5 and 7 with partly filled d shells. CAM-B3LYP was within about 1 eV in alkali halides and alkaline-earth fluorides. The DFT code gives the levels and the moments. Our own scripts find the band edges, taking levels between the k-mesh's points from a like hybrid of shorter range.", "caveats": ["The 4f electrons of Sm are held in the core, so these bands lack their levels, some of which may really lie inside a gap.", "Our PAW files hold the 4f electrons of Sm in the core, as those of a trivalent ion, so its 4f moments and levels are left out unless a method treats that shell by name."]}, "notes": ["The DFT code calculated the crystal as relaxed in r²SCAN, with no atom moved, in LC-ωPBE, which has no exact exchange at short range and 100% at long range, on PBE.", "The 4f electrons of Sm are held in the core, so these bands lack their levels, some of which may really lie inside a gap."], "values": {"band_gap_by_LC-ωPBE_in_eV": 10.72}, "structure": {"cell": {"a": 14.233, "b": 3.614, "c": 8.856, "beta": 99.92}, "sites": [["Sm", "4i", 0.1348, 0, 0.4879], ["Sm", "4i", 0.1904, 0, 0.1377], ["Sm", "4i", 0.4663, 0, 0.188], ["O", "2a", 0, 0, 0], ["O", "4i", 0.027, 0, 0.6558], ["O", "4i", 0.2963, 0, 0.3744], ["O", "4i", 0.3248, 0, 0.0279], ["O", "4i", 0.3712, 0, 0.7155]], "relaxed_in": "r²SCAN", "starting_structure": "a measured one from the Crystallography Open Database"}, "notes_on_the_results": {"notes": ["Band gap (LC-ωPBE): 10.72 eV, indirect, from Γ to the zone-boundary point k = (1, 0, 0). The least direct gap is 10.87 eV, at a point near k = (0.88, 0, −0.06). r²SCAN's own gap is 4.28 eV, and its least direct gap is 4.40 eV. Here k is in the reciprocal axes of the conventional cell."]}, "run_times": {"this_calculation": ["LC-ωPBE single point (15 atoms, 25 k-points): 22 s on 16 vCPUs (AMD EPYC).", "The DFT code, double-range-separated hybrid single point with band energies (15 atoms, 25 k-points, bands at 8 k-points): 88 s on 16 vCPUs (AMD EPYC).", "Together these used 29 vCPU-minutes."]}}